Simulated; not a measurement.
{"formula": "C18H18Cu3N18Na2O6", "space_group": "P-1", "property": "magnetic ordering temperature, exchange couplings and magnons", "method": {"name": "r²SCAN+rVV10 fit to collinear orders' energies, with a classical Monte Carlo", "program": "The DFT code and UppASD 6.0.2", "known_error": "Our tests had too few crystals with such spins to give its error."}, "notes": ["These values belong to the calculated collinear order, which may well not be the real one, and another order would have others.", "The couplings are from the energies of collinear orders, with the relaxed crystal held. 13 runs were made, in cells of up to 130 atoms. The k-meshes have 18 to 36 points.", "This fit gave KCuF₃ five times its measured temperature, so with spins on Cu its temperatures may be far too high.", "The Curie–Weiss temperature is much rougher than an ordering temperature, and can have the wrong sign where couplings compete.", "A coupling's neighbours are the number of such pairs that an atom of its first site has, on average.", "With the same couplings, quantum spins S would have mean-field and Curie–Weiss temperatures (S + 1)/S times as large as these classical ones.", "An element's sites are numbered as they come in the structure.", "The remaining notes are on the crystal's structure and ground state.", "r²SCAN makes azides too stable beside N₂. So an azide can seem stable though the real one would release energy by giving off N₂.", "Without a U, the gap in r²SCAN+rVV10 of a compound with moments on an open d shell can be several times too narrow.", "r²SCAN+rVV10 can choose the wrong magnetic order, or give one to a crystal that really has none."], "caution": "Some of these results are doubtful; see the notes after them.", "structure": {"cell": {"a": 8.945, "b": 9.205, "c": 10.497, "alpha": 62.95, "beta": 69.78, "gamma": 66.97}, "sites": [["Na", "2i", 0.3253, 0.8979, 0.1411], ["Cu", "1a", 0, 0, 0], ["Cu", "2i", 0.0485, 0.549, 0.102], ["C", "2i", 0.0352, 0.1408, 0.3088], ["C", "2i", 0.0409, 0.8764, 0.7811], ["C", "2i", 0.0508, 0.7522, 0.615], ["C", "2i", 0.2095, 0.7809, 0.7881], ["C", "2i", 0.2182, 0.6589, 0.623], ["C", "2i", 0.2912, 0.0529, 0.3876], ["C", "2i", 0.2954, 0.7887, 0.8753], ["C", "2i", 0.2959, 0.6734, 0.7066], ["C", "2i", 0.4634, 0.9392, 0.3566], ["O", "2i", 0.05, 0.0237, 0.1486], ["O", "2i", 0.1962, 0.0467, 0.3047], ["O", "2i", 0.2387, 0.8721, 0.9569], ["N", "2i", 0.0638, 0.2658, 0.8294], ["N", "2i", 0.1028, 0.2891, 0.7011], ["N", "2i", 0.1403, 0.3969, 0.9893], ["N", "2i", 0.1448, 0.3028, 0.5805], ["N", "2i", 0.2509, 0.4704, 0.1722], ["N", "2i", 0.2697, 0.2919, 0.9815], ["N", "2i", 0.272, 0.5453, 0.2294], ["N", "2i", 0.2992, 0.6136, 0.2844], ["N", "2i", 0.3937, 0.1886, 0.9734], ["H", "2i", 0.0086, 0.2614, 0.4517], ["H", "2i", 0.2324, 0.0083, 0.5035], ["H", "2i", 0.283, 0.577, 0.5607], ["H", "2i", 0.2904, 0.1845, 0.3527], ["H", "2i", 0.4266, 0.7134, 0.8698], ["H", "2i", 0.4241, 0.6017, 0.7131], ["H", "2i", 0.4611, 0.8086, 0.3916], ["H", "2i", 0.4558, 0.0639, 0.5841], ["H", "2i", 0.4806, 0.0152, 0.7598]], "relaxed_in": "r²SCAN+rVV10", "starting_structure": "a measured one from the Crystallography Open Database"}, "values": {"curie_temperature_K": null, "mean_field_temperature_K": null, "curie_weiss_temperature_K": 27, "model_keeps_the_order": true, "magnon_bandwidth_meV": null, "mean_spins_with_what_they_induce_μB": {"Cu1": 1.0, "Cu2": 1.0}, "chief_couplings": [{"pair": "Cu2–Cu2", "distance_Å": 3.13, "neighbours": 1, "J_meV": 9.1}, {"pair": "Cu1–Cu2", "distance_Å": 3.67, "neighbours": 2, "J_meV": 0.7}]}, "ground_state": {"method": "r²SCAN+rVV10", "program": "dft", "energy_above_hull_meV_per_atom": 374, "magnetic_order": "ferromagnetic", "kind_of_order_is_decided_in_this_method": false}, "notes_on_the_results": {"notes": ["They are fitted to E = −Σ J e·e over pairs of unit vectors, so a positive J favours parallel spins. There are 6 couplings, out to 7.8 Å, which take in those of longer bonds. Of the couplings, 4 are too small to tell from none, and taken as none. The fit misses the energies by 0.22 meV per spin, where those energies span 7.5 meV per spin. So large a misfit could hide weak couplings that matter, so the results are rough.", "All of one atom's couplings add up to: Cu1 +1.39, Cu2 +9.78 meV.", "In the model this order is stable against every small turn, so no spiral, canting or other order lies lower.", "In a classical Monte Carlo (UppASD) it is disordered even at a twenty-fifth of the 36 K of mean field, so no ordering temperature or magnons are given. Its couplings of over a twentieth of the strongest join the spins only into chains.", "The remaining notes are on the crystal's structure and ground state.", "Its volume ends 6% smaller than in the measured structure from which it began. The calculation leaves out thermal and zero-point expansion.", "The magnetic order is undecided, since the lowest states are too close to rank with confidence."]}, "run_times": {"this_property": ["r²SCAN+rVV10 single point, 13 runs (spin-polarised): from 36 s (65 atoms, 36 k-points) to 73 s (130 atoms, 18 k-points) on 16 vCPUs (AMD EPYC), summing to 11 min.", "UppASD, classical Heisenberg Monte Carlo temperature scan with the model's ground state and spin waves (3 spins and 3 couplings per cell, supercells of some thousands of spins): 6 s on 16 vCPUs (AMD EPYC).", "Together these used 3.1 vCPU-hours."]}}